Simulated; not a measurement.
{"formula": "K4In2Si8O21", "space_group": "P2_1/c", "property": "orbital make-up of the electronic states", "method": {"name": "r²SCAN, with Löwdin's projections of the states", "program": "our DFT code", "known_error": "In our tests on 61 crystals, our DFT code and VASP agreed within 0.05 eV on a centre and 1 point on a share nine times in ten, but another choice of orbitals often changes a share by 10 to 60% of itself, and typically moves a centre by 0.1 eV, or by 0.3 for an early metal's d and 0.7 for a metal's p."}, "notes": ["Our DFT code projects the states on free atoms' orbitals, made orthogonal by Löwdin's method, and our own script averages over energy, so counts and shares are approximate.", "A shell's centre is the mean energy of the middle 80% of its filled states, over all its element's atoms, and its marks are the means around their 10% and 90% points. Its count includes its share of the bonds, so a formally empty shell has one too.", "What a shell has below the lowest energy that is counted, as in the 2s bands of N, O and F, is left out, so its count can be short.", "Energies are from the valence-band top, and states are counted down to −12 eV, or −17 for K 3p and In 5s. A shell may have gaps between its marks, so its centre is a mean and needn't be a level. Weight in a distant band can pull a mark far out, and the centre too.", "The shares of the highest filled and the lowest empty state are means over any states that are degenerate with them. Those within 0.3 eV can differ, since a flatter band nearby can outweigh that state.", "These states are calculated without spin–orbit coupling, which would split In 5p.", "The remaining notes are on the crystal's structure and ground state.", "The gap in r²SCAN is typically 20 to 30% too narrow, by our tests."], "caution": "Some of these results are doubtful; see the notes after them.", "structure": {"cell": {"a": 8.393, "b": 11.544, "c": 13.405, "beta": 128.36}, "sites": [["K", "4e", 0.2793, 0.1426, 0.7949], ["K", "4e", 0.2994, 0.5323, 0.8069], ["In", "4e", 0.24, 0.6668, 0.0408], ["Si", "4e", 0.1128, 0.6734, 0.2866], ["Si", "4e", 0.188, 0.542, 0.5042], ["Si", "4e", 0.2069, 0.1311, 0.4981], ["Si", "4e", 0.4759, 0.1639, 0.1653], ["O", "2a", 0, 0, 0], ["O", "4e", 0.0604, 0.1493, 0.5346], ["O", "4e", 0.0994, 0.5608, 0.3564], ["O", "4e", 0.1056, 0.1815, 0.3543], ["O", "4e", 0.1579, 0.7091, 0.8607], ["O", "4e", 0.2878, 0.0028, 0.5089], ["O", "4e", 0.2833, 0.6412, 0.2684], ["O", "4e", 0.297, 0.6534, 0.5905], ["O", "4e", 0.3476, 0.0654, 0.0549], ["O", "4e", 0.4122, 0.2118, 0.5938], ["O", "4e", 0.4608, 0.1535, 0.2778]], "relaxed_in": "r²SCAN", "starting_structure": "a measured one from the Crystallography Open Database"}, "values": {"filled_shells": {"K 3p": {"electrons_per_atom": 6.0, "centre_eV": -11.02, "lower_mark_eV": -11.3, "upper_mark_eV": -10.7}, "In 5s": {"electrons_per_atom": 0.5, "centre_eV": -5.01, "lower_mark_eV": -6.3, "upper_mark_eV": -2.6}, "In 5p": {"electrons_per_atom": 0.7, "centre_eV": -3.19, "lower_mark_eV": -4.6, "upper_mark_eV": -1.2}, "Si 3p": {"electrons_per_atom": 0.9, "centre_eV": -4.5, "lower_mark_eV": -7.4, "upper_mark_eV": -1.6}, "O 2p": {"electrons_per_atom": 5.2, "centre_eV": -2.55, "lower_mark_eV": -6.4, "upper_mark_eV": -0.5}}, "shares_within_0.3_eV_of_the_valence_band_top_percent": {"O 2p": 96, "Si 3p": 1, "the rest": 2}, "shares_within_0.3_eV_of_the_conduction_band_bottom_percent": {"In 5s": 20, "O 2p": 8, "Si 3p": 1, "In 5p": 1, "the rest": 70}, "shares_of_the_highest_filled_state_percent": {"O 2p": 97, "Si 3p": 1, "the rest": 2}, "shares_of_the_lowest_empty_state_percent": {"In 5s": 19, "O 2p": 5, "Si 3p": 1, "the rest": 75}}, "ground_state": {"method": "r²SCAN", "program": "our DFT code", "energy_above_hull_meV_per_atom": 0, "magnetic_order": "none"}, "notes_on_the_results": {"notes": ["The highest energy at which K 3p holds most of the states is −10.63 eV, and the next band begins 1.45 eV above that.", "The rest of the states lies in shells that aren't named, such as most elements' outer s, or in no orbital, as between the atoms. At the conduction-band bottom it is so large that the named shells are a poor description. Most metals' empty p shells aren't projected on, so their neighbours' counts and shares take in part of that weight."]}, "run_times": {"this_property": ["Our DFT code, r²SCAN single point with density of states (70 atoms, 3×3×3 k-mesh, 210-point k-mesh for the density of states): 4.1 min on 16 vCPUs (AMD EPYC)."]}}